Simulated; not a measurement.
{"title": "Diffusion of Zn through CsCl-type RuSi, by Si vacancies", "series": ["Guests in CsCl-type RuSi, on the Si site", "Zn in silicides, on a non-metal's site"], "method": "Plane-wave PAW DFT in our DFT code, in a neutral periodic cell of the ideal crystal, of fixed size, at 0 K, with no zero-point energy or spin–orbit coupling. The learned potential PET-OMat-S 1.0 proposed starting structures, and gives none of the values. r²SCAN relaxed them with quicker settings: a 2×2×2 k-mesh, a smearing of 0.2 eV, coarser grids, larger cores for a host's late metals, and plane waves that fade out around 390 eV. r²SCAN's energies are single points at those structures, on a 6×6×6 mesh (interpolated from a coarser one) with that cutoff at 450 eV and a search for lower electronic and magnetic states, and are extrapolated from a smearing of 0.1 eV to none. PBEsol, RPBE and optB86b-vdW gave single points on the coarse mesh, with spin only where r²SCAN has moments and with those structures stretched to each one's own lattice, and take r²SCAN's correction for the mesh.", "search": "The potential found 10 forms and tried 28 paths between them. r²SCAN then made 10 relaxations, screened the saddles that could matter by single points, and made 2 climbing-image elastic bands, from bent starts. No saddle's vibrations were calculated. The search allows one vacancy, within 5.3 Å of the guest, and at most one host atom on a wrong site, so it leaves out clusters of vacancies. This is diffusion through the perfect lattice, while in a real film grain boundaries are often much faster.", "definitions": "The migration barrier is the highest saddle of the lowest path found on which the guest can travel without end, over the defect's lowest form. The pair has to travel as a whole, so the vacancy must also get round the guest, or leave it and come back. A binding energy is positive where the two attract. The activation energies are the highest saddle over the lone guest on its site, with and without the cost of making the vacancy, and hold at low temperature while few guests are paired. But where a vacancy costs less than the binding energy, most guests on these sites are paired in equilibrium, so the one with equilibrium vacancies counts from the pair, and equals the migration barrier. Clusters aren't allowed for. A guest that prefers another sort of site has to pay that difference too. A removed host atom goes to a reservoir at either of two limits. Each is where the host meets that pure element (hexagonal close-packed Ru; diamond-cubic Si) or, if that comes first, where the other element's vacancies cost nothing. Each method has its own limits, which are named as in r²SCAN. These are outer bounds, which ignore antisites, the host's other compounds and any that the guest would form. A relaxation volume is by how much the defect would swell a free crystal, and directions are on the conventional cell's three axes.", "known_errors": "Against measurements, the main method's activation energies with equilibrium vacancies, taken at a pure element's chemical potential or midway between the two and not at these records' narrower limits, were 51% off on average (2.25 eV, and at worst 101% too high, for Mo in MoSi₂) for 10 cases in TiC, ZrC, NbC, NiAl, MoSi₂, TiSi₂, CoSi₂ and TiN, and 9 were too high. That misses our mark for the values. The other functionals erred alike. The cell's size and the search's limits explain a part. The rest, which wasn't tested, is probably that real samples are off stoichiometry, and diffuse by clusters of defects or along boundaries. So diffusion in a real film may be many decades faster. The barrier wasn't checked apart from the other terms. In tests, a final mesh 1.6 times as dense moved 9 barriers by 0.01 eV on average (0.4% of their size, and 0.03 eV at most), and 21 vacancies' formation energies by 0.03 eV on average (1.4% of their size, and 0.13 eV at most). Cells of twice the size moved 14 barriers by 0.09 eV on average (3.0% of their size, and 0.39 eV at most), and 12 vacancies' formation energies by 0.07 eV on average (2.3% of their size, and 0.29 eV at most). VASP in our DFT code's place moved 7 barriers by 0.01 eV on average (0.3% of their size, and 0.02 eV at most), and 4 vacancies' formation energies by 0.01 eV on average (0.3% of their size, and 0.02 eV at most). The search can miss a lower path or form. Of 53 routes that a test searched again, twice as hard and with other potentials, 4 ended with a saddle or a resting form over 0.1 eV lower, and 2 with one that much higher, by up to 23% of the barrier. Binding energies are less sure in proportion. The denser mesh moved 7 of them by 0.03 eV on average (9% of their size, and 0.06 eV at most), and the larger cells moved 10 by 0.04 eV (10%, and 0.14 eV at most).", "doubts": ["Some of these results are doubtful; see the notes after them."], "host": {"name": "CsCl-type RuSi", "structure": "CsCl type", "space_group": "Pm-3m (221)", "r²SCAN lattice constants, Å": [2.914, 2.914, 2.914], "r²SCAN bulk modulus, GPa": 279, "supercell": "108 sites, at least 12.36 Å from their images", "formation energy, eV per atom": {"r²SCAN": -0.65, "PBEsol": -0.71, "RPBE": -0.6, "optB86b-vdW": -0.59}, "r²SCAN mean Bader charges, e": {"Ru": -0.78, "Si": 0.78}, "r²SCAN chemical potentials, in eV from the pure elements'": {"Si-rich": {"Ru": -1.3, "Si": 0.0}}}, "values": {"migration barrier, eV": {"r²SCAN": 1.98, "PBEsol": 1.97, "RPBE": 1.76, "optB86b-vdW": 1.79}, "vacancy's formation energy, eV": {"against pure Si": {"PBEsol": 0.92, "RPBE": 0.47, "optB86b-vdW": 0.6}, "Ru-rich (where Si vacancies cost nothing)": {"r²SCAN": 0.0, "PBEsol": 0.0, "RPBE": 0.0, "optB86b-vdW": 0.0}, "Si-rich": {"PBEsol": 0.92, "RPBE": 0.47, "optB86b-vdW": 0.6}}, "activation energy with equilibrium vacancies, eV": {"Ru-rich (where Si vacancies cost nothing)": {"r²SCAN": 2.28, "PBEsol": 2.21, "RPBE": 1.95, "optB86b-vdW": 1.99}, "Si-rich": {"r²SCAN": 2.55, "PBEsol": 3.13, "RPBE": 2.42, "optB86b-vdW": 2.59}}, "binding energy of the lowest pair, eV": {"r²SCAN": -0.3, "PBEsol": -0.24, "RPBE": -0.19, "optB86b-vdW": -0.19}, "activation energy at a fixed concentration of vacancies, eV": {"r²SCAN": 2.28, "PBEsol": 2.21, "RPBE": 1.95, "optB86b-vdW": 1.99}, "r²SCAN binding energy of a pair 5.05 Å apart, partly with the quicker settings, eV": -0.4, "the path's highest hop that moves the guest": {"in which": "the guest moves 2.73 Å", "its top over the lowest pair, eV": {"r²SCAN": 1.98, "PBEsol": 1.97, "RPBE": 1.76, "optB86b-vdW": 1.79}}, "directions": "That barrier is for travel in all three dimensions."}, "rates": {"about": "Each is log₁₀ of a rate in s⁻¹, as ν exp(−E/kT) with that functional's energy. ν is 4.2 THz, the frequency in a sine-shaped well of the limiting hop's r²SCAN height, length and mass. That leaves out the entropy and the number of equivalent hops, which can add two or more decades, and an error of 0.1 eV is 0.75 decades at 400 °C.", "one pair's passages over the highest saddle": {"100 °C": {"r²SCAN": -14.1, "PBEsol": -14.0, "RPBE": -11.1, "optB86b-vdW": -11.6}, "400 °C": {"r²SCAN": -2.2, "PBEsol": -2.1, "RPBE": -0.6, "optB86b-vdW": -0.8}, "800 °C": {"r²SCAN": 3.3, "PBEsol": 3.4, "RPBE": 4.4, "optB86b-vdW": 4.2}}}, "the lowest form, in r²SCAN": {"form": "The guest is on a site of Si, 0.0 Å from its centre. Empty site: Si (4.1 Å from the guest).", "guest's nearest atoms' distances, Å": {"Ru": [2.57, 2.57, 2.58, 2.58, 2.59, 2.59, 2.59, 2.59], "Si": [2.86, 2.86, 2.88, 2.88, 2.88, 2.88]}, "guest's Bader charge, e": 0.5, "guest's Bader volume, Å³": 9.6, "guest's moment, μB": 0.0, "relaxation volume, Å³": -5.3, "atoms around the guest (x y z from it, Å)": "Ru 1.46 -1.52 1.46; Ru 1.46 1.52 1.46; Ru -1.49 -1.49 -1.49; Ru -1.49 1.49 -1.49; Ru -1.50 1.49 1.50; Ru -1.50 -1.49 1.50; Ru 1.50 -1.49 -1.51; Ru 1.50 1.49 -1.51; Si 0.02 2.86 0.02; Si 0.02 -2.86 0.02; Si 0.10 0.00 2.88; Si 0.00 0.00 -2.88; Si 2.88 0.00 0.10; Si -2.88 0.00 0.00"}, "the highest saddle, in r²SCAN": {"on a hop in which": "the guest moves 2.73 Å", "guest's nearest atoms' distances, Å": {"Ru": [2.3, 2.31, 2.31, 2.31]}, "guest's Bader charge, e": 0.37, "guest's Bader volume, Å³": 12.1, "guest's moment, μB": 0.0, "relaxation volume, Å³": 1.1, "atoms around the guest (x y z from it, Å)": "Ru -1.63 1.63 0.00; Ru 1.63 1.63 0.00; Ru -1.63 -1.63 0.00; Ru 1.63 -1.63 0.00; Si 0.00 2.85 1.45; Si 0.00 2.85 -1.45; Si -2.86 0.00 1.45; Si -2.86 0.00 -1.45; Si 2.86 0.00 1.45; Si 2.86 0.00 -1.45; Si 0.00 -2.86 1.45; Si 0.00 -2.86 -1.45"}, "path": {"about": "Energies here are r²SCAN's with the quicker settings, over form A, which is the lowest with the final ones. These hops can be repeated without end, and each round advances the guest by 1.68 Å along [1 1 -1] on average.", "forms": {"A": {"energy, eV": 0.0, "form": "The guest is on a site of Si, 0.0 Å from its centre. Empty site: Si (4.1 Å from the guest)."}, "B": {"energy, eV": 0.18, "form": "The guest is on a site of Si, 0.09 Å from its centre. Empty site: Si (2.8 Å from the guest)."}}, "hops": [{"from": "A", "to": "B", "in which": "an atom of Si moves 2.73 Å", "top, eV": 1.9}, {"from": "B", "to": "B", "in which": "the guest moves 2.73 Å", "top, eV": 2.01}, {"from": "B", "to": "A", "in which": "an atom of Si moves 2.73 Å", "top, eV": 1.9}]}, "notes_on_the_results": {"doubts": ["In r²SCAN the guest and a vacancy on the Si sites still repel by 0.40 eV when 5.05 Å apart. If that comes from the cell's size, that site's solution, binding and activation energies are off by up to as much."]}, "run_times": ["r²SCAN relaxation of the perfect supercell, in our DFT code (108 atoms): 90 s on 16 vCPUs (Intel Xeon).", "r²SCAN single points at the full cutoff, on the fine mesh with a search for lower electronic states, and on the coarse mesh, in our DFT code, 6 runs (107 to 108 atoms): 41 to 47 s each on one H100.", "single points in PBEsol, RPBE, optB86b-vdW, in our DFT code, 4 runs (107 to 108 atoms): 11 to 21 s each on one H100.", "relaxations of a reference crystal or molecule in each functional, in our DFT code, 8 runs (2 to 8 atoms): 6 to 14 s each on 8 vCPUs (AMD EPYC).", "a search for forms and paths with the learned potential PET-OMat-S 1.0, which only proposes structures (107 atoms): 231 s on 8 vCPUs (Intel Xeon).", "a stretch of the search for the lowest path, which is many r²SCAN relaxations and elastic bands, in our DFT code (107 atoms): 44 s on one H100.", "a search for single sites' forms with the learned potential PET-OMat-S 1.0, which only proposes structures, 2 runs (107 to 108 atoms): 39 to 144 s each on 4 vCPUs (AMD EPYC, Intel Xeon).", "r²SCAN relaxations of one site, in our DFT code, 2 runs (107 to 108 atoms): 42 to 81 s each on 8 vCPUs (AMD EPYC)."]}